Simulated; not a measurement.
{"formula": "CaMnNb2N4", "space_group": "Cmcm", "property": "relaxed structure and formation energy", "method": {"name": "r²SCAN", "program": "dft", "known_error": "On magnetic metals in our tests, it missed measured formation enthalpies by 0.08 eV per atom and volumes by 2% on average. Its competing phases and elements may have used any of our builds. Put on one zero, their energies agreed within 0.13 meV per atom in nine of ten, but about one magnetic run in fifty ended in another state."}, "notes": ["A learned potential took the relaxation's first steps, and DFT finished it. No distortion of lower symmetry was looked for, except any that an order of spins or orbitals brings, so the crystal may be unstable against one.", "The hull is built from a list of measured and predicted phases of these elements, in the same method. Most of those were relaxed by a learned potential and then loosely by DFT, which in a few left the potential's cell as it was.", "In our tests the cohesive energies of 22 transition metals missed by 0.4 eV per atom on average, and a compound carries its elements' errors in proportion.", "A label such as N1 counts that element's sites, in the structure's order.", "Our list of phases has no other structure of this formula, so none was compared.", "A non-collinear magnetic order, of which none was calculated, may be lower.", "r²SCAN can give a metal moments that are too large, or that the real one lacks, and can choose the wrong order."], "caution": "Some of these results are doubtful; see the notes after them.", "structure": {"cell": {"a": 3.135, "b": 10.744, "c": 10.925}, "sites": [["Ca", "4c", 0, 0.1019, 0.25], ["Mn", "4c", 0, 0.8341, 0.25], ["Nb", "8f", 0, 0.3696, 0.0458], ["N", "4a", 0, 0, 0], ["N", "4c", 0, 0.4377, 0.25], ["N", "8f", 0, 0.2722, 0.6109]], "relaxed_in": "r²SCAN", "before_relaxation": {"source": "a calculated one from the Alexandria database", "space_group": "Cmcm", "cell": {"a": 3.136, "b": 10.779, "c": 10.876}, "sites": [["Ca", "4c", 0, 0.1072, 0.25], ["Mn", "4c", 0, 0.8418, 0.25], ["Nb", "8f", 0, 0.3682, 0.0462], ["N", "4a", 0, 0, 0], ["N", "4c", 0, 0.4336, 0.25], ["N", "8f", 0, 0.2698, 0.6161]]}}, "values": {"formation_energy_eV_per_atom": -1.126, "energy_above_hull_meV_per_atom": 59, "cohesive_energy_eV_per_atom": 5.79, "band_gap_eV": 0.0, "states_at_fermi_level_per_eV_per_atom": 0.06, "unenhanced_sommerfeld_coefficient_mJ_per_K2_per_mol_of_atoms": 0.14, "density_g_per_cm3": 6.08, "volume_Å3_per_atom": 11.5, "magnetic_order": "antiferromagnetic", "kind_of_order_is_decided_in_this_method": true, "net_moment_μB_per_formula_unit": 0.0, "dimensions_of_bonding": 3, "is_polar": false, "nearest_neighbours_Å": {"Mn–N": 1.9, "Nb–N": 2.01, "Ca–N": 2.36}, "neighbours": {"Ca": "8 N (2 at 2.36, 4 at 2.57 and 2 at 2.94 Å) and 3 Mn (1 at 2.88 and 2 at 2.95 Å)", "Mn": "4 N (2 at 1.90 and 2 at 1.92 Å) and 4 Nb at 2.75 Å [MnN₄ tetrahedron]", "Nb": "6 N at 2.01 to 2.35 Å, 2 Mn at 2.75 Å and 5 Nb (1 at 2.98, 2 at 3.14 and 2 at 3.17 Å) [NbN₆ octahedron, uneven bonds, angles 85 to 98°]", "N1": "4 Nb at 2.16 Å and 2 Ca at 2.94 Å", "N2": "2 Mn at 1.92 Å (109° apart), 2 Nb at 2.35 Å and 2 Ca at 2.36 Å", "N3": "1 Mn at 1.90 Å, 3 Nb (1 at 2.01 and 2 at 2.30 Å) and 2 Ca at 2.57 Å"}, "shortest_distances_of_other_pairs_Å": {"Ca–Ca": 3.14, "Mn–Mn": 3.14, "Ca–Nb": 3.6}, "lowest_mixture_of_other_formulas": [{"formula": "Nb5N6", "space_group": "P6_3/mcm", "share_of_atoms": 0.412, "formation_energy_eV_per_atom": -1.285, "structure_is_from": "the Materials Project"}, {"formula": "Ca2NbN3", "space_group": "Cmc2_1", "share_of_atoms": 0.375, "formation_energy_eV_per_atom": -1.413, "structure_is_from": "our own calculations"}, {"formula": "Mn3N2", "space_group": "I4/mmm", "share_of_atoms": 0.188, "formation_energy_eV_per_atom": -0.585, "structure_is_from": "the Materials Project"}, {"formula": "MnN", "space_group": "Fm-3m", "share_of_atoms": 0.025, "formation_energy_eV_per_atom": -0.587, "structure_is_from": "the Materials Project"}], "energy_above_that_mixture_meV_per_atom": 59}, "notes_on_the_results": {"notes": ["The states at the Fermi level are averaged over about 0.1 eV. Its bands overlap so little that this average may be what gives it most of them, so they and the Sommerfeld coefficient are only rough.", "Through its 8 N, Ca shares faces with 2 Ca, edges with 3 Mn and 10 Nb, and corners with 2 Ca, 2 Mn and 4 Nb. Through its 4 N, Mn shares edges with 3 Ca and 4 Nb, and corners with 2 Ca, 2 Mn (Mn–N–Mn 109°) and 2 Nb. Through its 6 N, Nb shares edges with 5 Ca, 2 Mn and 5 Nb, and corners with 2 Ca, 1 Mn and 3 Nb (Nb–N–Nb 144 to 180°).", "The formation energy is relative to fcc Ca, antiferromagnetic δ-Mn (lower in r²SCAN than its usual form), bcc Nb and N₂ molecules.", "In its magnetic order, a distortion strains the crystal by up to 0.3% and shifts atoms by up to 0.06 Å, which is averaged out in the structure that is given.", "It has no gap, as the valence and conduction bands overlap, by at least 0.08 eV.", "Its bands, in r²SCAN, touch or overlap only slightly, and that functional can close a real gap."]}, "run_times": {"relaxation_and_ground_state": ["The learned potential PET-OMat, first guess at the structure, which DFT may not use (16 atoms): 9 s on 4 vCPUs (AMD EPYC).", "r²SCAN single point, 2 runs (16 atoms): 9 s (80 k-points, spin-polarised) and 9 s (324 k-points, light settings) on 4 vCPUs (AMD EPYC).", "r²SCAN single point, 23 runs (spin-polarised): from 9 s (16 atoms, 240 k-points, light settings) to 75 s (64 atoms, 80 k-points, light settings) on 16 vCPUs, summing to 11 min.", "r²SCAN relaxation, 5 runs: from 11 s (16 atoms, 240 k-points, 7 steps) to 71 s (32 atoms, 240 k-points, spin-polarised, 4 steps) on 16 vCPUs, summing to 2.9 min.", "r²SCAN single point with band energies, 3 runs (32 atoms, 240 k-points, spin-polarised): from 50 s (bands at 15 k-points) to 2.0 min (bands at 218 k-points) on 16 vCPUs (AMD EPYC), summing to 3.7 min.", "Together these used 4.7 vCPU-hours."]}}